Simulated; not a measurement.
{"formula": "Zr6CrSn2", "space_group": "P-62m", "property": "magnetic ordering temperature, exchange couplings and magnons", "method": {"name": "r²SCAN linear response, with a classical Monte Carlo", "program": "The DFT code and UppASD 6.0.2"}, "notes": ["The spins are turned slightly, with all the electrons free to relax, and the energy is mapped on E = −Σ J e·e over pairs of unit vectors, so a positive J favours parallel spins.", "The model leaves out anisotropy, which can hold a collinear order against a small gain.", "The Curie–Weiss temperature is much rougher than an ordering temperature, and can have the wrong sign where couplings compete.", "A coupling's neighbours are the number of such pairs that an atom of its first site has, on average.", "An element's sites are numbered as they come in the structure.", "The values leave out spin–orbit coupling.", "The remaining notes are on the crystal's structure and ground state.", "r²SCAN puts the magnetic metals Cr, Fe and Co too low in energy beside many of their compounds, so one that has been made can seem unstable, most of all where that element is among its competing phases.", "r²SCAN can give a metal moments that are too large, or that the real one lacks, and can choose the wrong order."], "caution": "Some of these results are doubtful; see the notes after them.", "structure": {"cell": {"a": 7.927, "c": 3.669}, "sites": [["Zr", "3f", 0.3932, 0, 0], ["Zr", "3g", 0.7493, 0, 0.5], ["Cr", "1a", 0, 0, 0], ["Sn", "2d", "1/3", "2/3", 0.5]], "relaxed_in": "r²SCAN", "starting_structure": "a calculated one from the Alexandria database"}, "values": {"neel_temperature_K": null, "mean_field_temperature_K": null, "curie_weiss_temperature_K": -119, "model_keeps_the_order": false, "magnon_bandwidth_meV": null, "mean_spins_with_what_they_induce_μB": {"Cr": 2.3}, "chief_couplings": [{"pair": "Cr–Cr", "distance_Å": 3.67, "neighbours": 2, "spins": "opposed", "J_meV": -24.1}, {"pair": "Cr–Cr", "distance_Å": 7.34, "neighbours": 2, "spins": "parallel", "J_meV": 7.0}, {"pair": "Cr–Cr", "distance_Å": 7.93, "neighbours": 2, "spins": "parallel", "J_meV": -11.2}, {"pair": "Cr–Cr", "distance_Å": 7.93, "neighbours": 4, "spins": "opposed", "J_meV": -8.1}, {"pair": "Cr–Cr", "distance_Å": 8.73, "neighbours": 12, "spins": "33% opposed", "J_meV": 4.7}, {"pair": "Cr–Cr", "distance_Å": 10.8, "neighbours": 8, "spins": "opposed", "J_meV": 0.5}, {"pair": "Cr–Cr", "distance_Å": 10.8, "neighbours": 4, "spins": "parallel", "J_meV": 0.2}, {"pair": "Cr–Cr", "distance_Å": 11.01, "neighbours": 2, "spins": "opposed", "J_meV": -2.4}]}, "ground_state": {"method": "r²SCAN", "program": "dft", "energy_above_hull_meV_per_atom": 48, "magnetic_order": "antiferromagnetic"}, "notes_on_the_results": {"notes": ["In this calculation it is a metal. The moment on Zr1 (0.50 μB) counts as induced, and not as a spin. Induced moments are by Hirshfeld's partitioning.", "All of one atom's couplings add up to: Cr +86.2 meV. In such a sum each counts as positive where it favours this order. The model fades them out between 12 and 24 Å, and each sum is of the faded ones, though the chief couplings are given whole. Pairs that the crystal's symmetry relates have different couplings in this order, which no Heisenberg model on a rigid lattice would give. The couplings are therefore averaged, and then add up to: Cr +97.3 meV. In the model, parallel spins lie 64 meV per spin above this order, with the structure held.", "Cooled in UppASD, the model ends in a spiral or canted state, 18 meV per spin below this order. That gain is 27.3% of the cooled state's energy. In that state the Cr–Cr pairs at 7.93 Å that are parallel in this order have a mean cosine of −0.50, and the Cr–Cr pairs at 8.73 Å that are opposed in this order have a mean cosine of +0.50. That is for the averaged couplings. With those that were calculated, a small turn lowers this order's energy markedly, so a canted state or another order may lie lower.", "In a classical Monte Carlo (UppASD) the cooled state orders at 384 K, against 518 K in mean field. Since that state isn't the collinear order that was calculated, neither of its temperatures is given as a value. Couplings from small turns may not hold so far from the calculated order, so they suggest only that turning some spins would lower it.", "The response is on a k-mesh of 245 points, with a smearing of 0.1 eV.", "A metal's distant couplings converge slowly. In our test on 142 metals of up to 16 atoms, by the force theorem, a k-mesh 1.5 times as fine, with the couplings faded out by 36 Å, changed the mean-field temperature by a median 1%. It changed those stiffnesses and magnon speeds that we would give as values by a median 3%, and one in ten by over 14%, and it reversed the order's stability against small turns in 9 of the metals.", "The remaining notes are on the crystal's structure and ground state.", "A non-collinear magnetic order, of which none was calculated, is likely to be lower.", "Against the structure on which the magnetic orders were first compared, the lowest one's relaxation strains the crystal by up to 2.5% and shifts atoms by up to 0.06 Å."]}, "run_times": {"this_property": ["r²SCAN single point (18 atoms, 48 k-points, spin-polarised, light settings): 35 s on 4 vCPUs (AMD EPYC).", "r²SCAN single point with exchange couplings (18 atoms, 245 k-points, spin-polarised): 5.3 min on 60 vCPUs (Intel Xeon).", "UppASD, classical Heisenberg Monte Carlo temperature scan with the model's ground state (2 spins and 300 couplings per cell, supercells of some thousands of spins): 2.9 min on 2 vCPUs (AMD EPYC).", "Together these used 5.4 vCPU-hours."]}}